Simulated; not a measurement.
{"property": "hyperfine couplings of a paramagnetic defect, as ESR and ENDOR would see them", "host": "β-Ga₂O₃", "formula": "Ga2O3", "defect": "Cl on a site of O next to Zn on a site of Ga", "symbol": "Cl_O–Zn_Ga", "charge": 1, "spin_S": "1/2", "lies_on": "site 1 of Ga's 2 kinds (4 O at a mean 1.84 Å in the crystal) and site 1 of O's 3 kinds (3 Ga at a mean 1.91 Å in the crystal)", "method": "Every coupling is calculated by DFT, and not measured, in the plane-wave PAW program VASP 6.6.1 (a patched build), with the tensors as in Szász, Hornos, Marsman and Gali (Phys. Rev. B 88, 075202). Each is under its method's name: the screened hybrid HSE06; DD-PBE0, an unscreened hybrid with a share of 1/ε∞ = 0.265 of exact exchange (with ε∞ from r²SCAN in our DFT code); the meta-GGA r²SCAN; or the GGA PBEsol. With less exact exchange a trapped carrier tends to spread further. The cell has 170 sites, on r²SCAN's lattice from our DFT code, with the Γ point alone, a cutoff of 405 eV and the PAW files Cl_GW, Ga_d_GW, O and Zn_GW. The starting structure and the spin came from an earlier search over sites, shapes and spins, in r²SCAN and HSE06 in our DFT code. HSE06 relaxed it at that spin, aiming at forces under 0.05 eV/Å. Each method was then made self-consistent at that one structure and spin, from HSE06's orbitals. The contact term includes VASP's perturbative term for the core's polarisation at O, which VASP finds with a GGA's potential in every method. It leaves out the frozen core's polarisation at Cl, Ga and Zn. The calculation is scalar-relativistic, with no spin–orbit coupling, and so has no g shift and no orbital term. It has no vibrations either. Nuclear spins, moments and abundances are from EasySpin's table, after Stone (IAEA INDC(NDS)-0658 and 0650). For Zn the quadrupole moment is from Stone's later table (INDC(NDS)-0833).", "lab_check": "For nuclei other than transition-metal guests' own, the method passed its check against 73 measured couplings of 45 centres: HSE06's median error in a coupling's size was 7%, with 65 within 30%. DD-PBE0's was 7%, r²SCAN's 10% and PBEsol's 19%. HSE06's median error in 16 measured quadrupole couplings' sizes was 8%, and 58 of 71 centres had the point group of their source's model. Signs weren't checked, and many of the measured values were read from abstracts or from others' tables. Another 8 measured centres have no finished calculation.", "known_error": "In tests in HSE06 on a few centres, the largest coupling of the atom with the most spin changed by up to 7% in a cell twice as large (5 centres, in SiC, AlN, Si₃N₄ and HfO₂), by up to 3% with a higher cutoff and finer grids (9 centres), and by under 1% when relaxed further (10). In the first two of those tests, weaker couplings changed by up to 11% and 6%. All of those were at the Γ point. For five more centres in smaller cells of InGaZnO₄, In₂O₃ and ZnO, three of them at a mean-value point, the higher cutoff and finer grids changed none by over 4%. In narrower gaps the spin reaches further, and the errors are larger: for Se⁺ in Si, in PBEsol, 512 sites on a mesh changed the nearest Si's coupling by about 20%, and a weaker one by over a factor of two. Each PAW file was tested on a few small radicals or free ions, against all-electron X2C in PySCF in the same functional, with the coupling's operator by our own code. Each isotope below has VASP's error in a for the worst test with s-like spin, and for the worst with pure p or d spin, whose a comes from polarisation alone, where there was such a test. Those errors are percentages of the all-electron HSE06 value, and a positive one lies on the side away from zero. With p or d spin, much of r²SCAN's and PBEsol's difference from HSE06 in a is this error in the core's treatment, so b and the atoms' spins compare the functionals more fairly. The field gradients weren't tested in that way. Quadrupole couplings of B, Zn, Ga, Ge and In may be somewhat off. Searching 61 defects again, with three times the random moves, found a lower state at 7 of their 183 stable charges (4%).", "definitions": "Couplings are for H = S·A·I, with the state's whole spin S, and include the sign of the isotope's magnetic moment. The isotropic part a is the contact term. The axial part b is half of the dipolar principal value of largest size, so an axial tensor has a + 2b along its axis and a − b across it. At g = 2, 28.0 MHz splits a line by 1 mT. Vzz is the electric field gradient's principal value of largest size, and η is |Vxx − Vyy|/|Vzz|. In the methods other than HSE06, b and Vzz are from the principal values whose axes lie nearest to HSE06's. An atom's spin is the net spin, in electrons, of all the space that is nearer to it than to any other atom, so a vacancy's is shared among its neighbours. The parts by angular momentum are those within its PAW sphere, which misses much of a diffuse orbital and can take in some of a neighbour's. Places are in Å from the defect's middle. They and the axes are in the Cartesian frame of the primitive cell below. A small v is a vacancy.", "structure_in_HSE06": {"in_words": "One Cl lies 0.34 Å from a 3-fold site of O, with 1 Zn at 2.31 Å, 2 Ga at 2.35 to 2.37 Å and 5 O at 2.88 to 2.90 Å. One Zn lies 0.61 Å from a 4-fold site of Ga, with 3 O at 1.84 to 1.93 Å and 1 Cl at 2.31 Å. Those two atoms are 2.31 Å apart.", "atoms_as_element_x_y_z_spin": ["Cl 0.45 0.06 1.06 0.00", "Zn -0.45 -0.06 -1.06 0.00", "O -1.38 -1.63 -0.80 0.00", "O 1.19 0.05 -1.95 0.00", "O -1.29 1.68 -1.05 0.64", "Ga -0.21 1.70 2.61 0.00", "Ga -0.21 -1.63 2.59 0.00", "O -0.74 1.56 -3.32 0.32"]}, "spin_on_all_atoms_by_element": {"HSE06": {"Cl": 0.0, "Ga": -0.02, "O": 1.02, "Zn": 0.0}, "DD-PBE0": {"Cl": 0.0, "Ga": -0.02, "O": 1.02, "Zn": 0.0}, "r²SCAN": {"Cl": 0.0, "Ga": -0.02, "O": 1.02, "Zn": 0.0}, "PBEsol": {"Cl": 0.01, "Ga": -0.01, "O": 1.0, "Zn": 0.01}}, "isotopes": {"⁶⁷Zn": {"I": "5/2", "γ/2π_MHz/T": 2.669, "Q_barn": 0.122, "natural_abundance_percent": 4.1, "tests_on_radicals": {"with s-like spin": {"all_electron_a_in_HSE06_MHz": 577, "VASP's_error_percent": {"HSE06": -2, "r²SCAN": -1, "PBEsol": 0}}, "VASP's_error_in_b_in_HSE06_percent": 3}}, "³⁵Cl": {"I": "3/2", "γ/2π_MHz/T": 4.177, "Q_barn": -0.0817, "natural_abundance_percent": 75.78, "tests_on_radicals": {"with s-like spin": {"all_electron_a_in_HSE06_MHz": 75.1, "VASP's_error_percent": {"HSE06": 2, "r²SCAN": -10, "PBEsol": 9}}, "with pure p spin": {"all_electron_a_in_HSE06_MHz": -17.0, "VASP's_error_percent": {"HSE06": -28, "r²SCAN": 82, "PBEsol": -97}}, "VASP's_error_in_b_in_HSE06_percent": 0}}, "¹⁷O": {"I": "5/2", "γ/2π_MHz/T": -5.774, "Q_barn": -0.0256, "natural_abundance_percent": 0.038, "tests_on_radicals": {"with s-like spin": {"all_electron_a_in_HSE06_MHz": -275, "VASP's_error_percent": {"HSE06": 3, "r²SCAN": 15, "PBEsol": 6}}, "with pure p spin": {"all_electron_a_in_HSE06_MHz": -58.8, "VASP's_error_percent": {"HSE06": 5, "r²SCAN": 69, "PBEsol": 19}}, "VASP's_error_in_b_in_HSE06_percent": 2}}, "⁶⁹Ga": {"I": "3/2", "γ/2π_MHz/T": 10.248, "Q_barn": 0.171, "natural_abundance_percent": 60.108, "tests_on_radicals": {"with s-like spin": {"all_electron_a_in_HSE06_MHz": 1783, "VASP's_error_percent": {"HSE06": -1, "r²SCAN": -3, "PBEsol": 0}}, "with pure p spin": {"all_electron_a_in_HSE06_MHz": -310, "VASP's_error_percent": {"HSE06": 22, "r²SCAN": 31, "PBEsol": 5}}, "VASP's_error_in_b_in_HSE06_percent": -2}}}, "about_the_shells": "No symmetry was imposed on the runs. The approximate point group has those of the crystal's operations that keep the nearby atoms within 0.07 Å (0.2 Å in a flexible network, if its bonds match), and the main spins and their couplings within 15%, in HSE06 or on a mesh if one was run. Spins and tensors are averaged over it, since the supercell and its k-point often have less symmetry than the defect. Where they split like nuclei by more than that, the group found is too low. A shell is the nuclei of one element that lie about as far from the defect's middle and whose principal values match within about 5% of the largest, by symmetry or by chance. Its values are their mean, and its place, neighbours and axis are those of one of them. Only the defect's own atoms, those with the most spin and the most strongly coupled are given, and none that lies nearly as close to the defect's image in the next cell. The values are for one frozen structure, whose spin can be gathered on fewer atoms than ESR finds. A real centre that hops or tunnels between like distortions shows their average, and one on another of the host's sites may differ.", "approximate_point_group": "C1", "shells": [{"nucleus": "⁶⁷Zn", "count": 1, "role": "the defect's own", "place_Å": "-0.45 -0.06 -1.06", "from_the_nearest_atom_with_the_most_spin_Å": 1.93, "neighbours": "3 O at 1.84 to 1.93 Å and 1 Cl at 2.31 Å", "spin_on_each_atom": {"HSE06": -0.002, "DD-PBE0": -0.002, "r²SCAN": 0.004, "PBEsol": 0.007}, "spin_in_its_sphere_in_HSE06": {"s": -0.003, "p": -0.005, "d": 0.007}, "isotropic_a_MHz": {"HSE06": -12.6, "DD-PBE0": -12.6, "r²SCAN": -13.0, "PBEsol": -11.8}, "axial_b_MHz": {"HSE06": -0.77, "DD-PBE0": -0.76, "r²SCAN": -1.2, "PBEsol": -1.33}, "principal_values_in_HSE06_MHz": [-14.1, -12.0, -11.6], "axis_of_b_in_HSE06": "0.80 0.45 0.39", "quadrupole_coupling_eQVzz/h_MHz": {"HSE06": 32.7, "DD-PBE0": 32.7, "r²SCAN": 32.3, "PBEsol": 31.9}, "η_in_HSE06": 0.78}, {"nucleus": "³⁵Cl", "count": 1, "role": "the defect's own", "place_Å": "0.45 0.06 1.06", "from_the_nearest_atom_with_the_most_spin_Å": 3.18, "neighbours": "1 Zn at 2.31 Å and 2 Ga at 2.35 to 2.37 Å", "spin_on_each_atom": {"HSE06": 0.004, "DD-PBE0": 0.004, "r²SCAN": 0.004, "PBEsol": 0.005}, "spin_in_its_sphere_in_HSE06": {"p": 0.004}, "isotropic_a_MHz": {"HSE06": -0.47, "DD-PBE0": -0.46, "r²SCAN": -0.43, "PBEsol": -0.22}, "axial_b_MHz": {"HSE06": 1.05, "DD-PBE0": 1.03, "r²SCAN": 1.06, "PBEsol": 1.38}, "principal_values_in_HSE06_MHz": [1.63, -1.52, -1.5], "axis_of_b_in_HSE06": "0.59 -0.41 0.70", "quadrupole_coupling_eQVzz/h_MHz": {"HSE06": 13.5, "DD-PBE0": 13.4, "r²SCAN": 13.3, "PBEsol": 13.9}, "η_in_HSE06": 0.39}, {"nucleus": "¹⁷O", "count": 1, "role": "the one with the most spin in HSE06", "place_Å": "-1.29 1.68 -1.05", "neighbours": "2 Ga at 1.90 to 2.01 Å and 1 Zn at 1.93 Å", "spin_on_each_atom": {"HSE06": 0.637, "DD-PBE0": 0.648, "r²SCAN": 0.56, "PBEsol": 0.467}, "spin_in_its_sphere_in_HSE06": {"s": 0.013, "p": 0.536}, "isotropic_a_MHz": {"HSE06": -72.9, "DD-PBE0": -74.2, "r²SCAN": -95.3, "PBEsol": -39.6}, "core's_part_of_a_in_HSE06_MHz": 87.0, "axial_b_MHz": {"HSE06": -101, "DD-PBE0": -103, "r²SCAN": -89.3, "PBEsol": -72.7}, "principal_values_in_HSE06_MHz": [-275, 28.5, 28.0], "axis_of_b_in_HSE06": "-0.23 -0.06 0.97", "quadrupole_coupling_eQVzz/h_MHz": {"HSE06": -8.15, "DD-PBE0": -8.42, "r²SCAN": -6.35, "PBEsol": -4.01}, "η_in_HSE06": 0.38}, {"nucleus": "¹⁷O", "count": 1, "place_Å": "-0.74 1.56 -3.32", "from_the_nearest_atom_with_the_most_spin_Å": 2.34, "neighbours": "3 Ga at 1.88 to 2.08 Å", "spin_on_each_atom": {"HSE06": 0.318, "DD-PBE0": 0.313, "r²SCAN": 0.321, "PBEsol": 0.302}, "spin_in_its_sphere_in_HSE06": {"s": 0.01, "p": 0.277}, "isotropic_a_MHz": {"HSE06": -61.0, "DD-PBE0": -61.9, "r²SCAN": -67.3, "PBEsol": -35.8}, "core's_part_of_a_in_HSE06_MHz": 45.6, "axial_b_MHz": {"HSE06": -53.0, "DD-PBE0": -52.3, "r²SCAN": -52.6, "PBEsol": -47.7}, "principal_values_in_HSE06_MHz": [-167, -8.13, -7.97], "axis_of_b_in_HSE06": "-0.25 0.04 0.97", "quadrupole_coupling_eQVzz/h_MHz": {"HSE06": -1.09, "DD-PBE0": -1.02, "r²SCAN": -0.99, "PBEsol": -0.45}, "η_in_HSE06": 0.5}, {"nucleus": "⁶⁹Ga", "count": 1, "place_Å": "-0.20 3.14 -0.49", "from_the_nearest_atom_with_the_most_spin_Å": 1.9, "neighbours": "4 O at 1.82 to 1.90 Å", "spin_on_each_atom": {"HSE06": -0.004, "DD-PBE0": -0.004, "r²SCAN": -0.004, "PBEsol": -0.002}, "spin_in_its_sphere_in_HSE06": {"s": -0.003, "p": -0.007, "d": 0.003}, "isotropic_a_MHz": {"HSE06": -56.9, "DD-PBE0": -56.9, "r²SCAN": -58.6, "PBEsol": -45.8}, "axial_b_MHz": {"HSE06": -0.87, "DD-PBE0": -0.87, "r²SCAN": -1.1, "PBEsol": -1.19}, "principal_values_in_HSE06_MHz": [-58.6, -56.7, -55.3], "quadrupole_coupling_eQVzz/h_MHz": {"HSE06": 29.3, "DD-PBE0": 29.6, "r²SCAN": 26.4, "PBEsol": 24.2}, "η_in_HSE06": 0.8}, {"nucleus": "⁶⁹Ga", "count": 1, "place_Å": "-3.29 1.58 -1.14", "from_the_nearest_atom_with_the_most_spin_Å": 2.01, "neighbours": "6 O at 1.92 to 2.08 Å", "spin_on_each_atom": {"HSE06": -0.005, "DD-PBE0": -0.005, "r²SCAN": -0.005, "PBEsol": -0.004}, "spin_in_its_sphere_in_HSE06": {"s": -0.003, "p": -0.005}, "isotropic_a_MHz": {"HSE06": -48.1, "DD-PBE0": -47.8, "r²SCAN": -50.8, "PBEsol": -42.6}, "axial_b_MHz": {"HSE06": -0.15, "DD-PBE0": -0.15, "r²SCAN": 0.0, "PBEsol": -0.13}, "principal_values_in_HSE06_MHz": [-48.4, -48.1, -47.8], "quadrupole_coupling_eQVzz/h_MHz": {"HSE06": 10.5, "DD-PBE0": 10.6, "r²SCAN": 10.2, "PBEsol": 10.3}, "η_in_HSE06": 0.7}, {"nucleus": "⁶⁹Ga", "count": 1, "place_Å": "-1.73 0.03 -3.83", "from_the_nearest_atom_with_the_most_spin_Å": 3.26, "neighbours": "4 O at 1.81 to 1.89 Å", "spin_on_each_atom": {"HSE06": -0.003, "DD-PBE0": -0.003, "r²SCAN": -0.003, "PBEsol": -0.001}, "spin_in_its_sphere_in_HSE06": {"s": -0.002, "p": -0.003, "d": 0.002}, "isotropic_a_MHz": {"HSE06": -35.0, "DD-PBE0": -34.5, "r²SCAN": -40.0, "PBEsol": -32.4}, "axial_b_MHz": {"HSE06": -0.55, "DD-PBE0": -0.53, "r²SCAN": -0.77, "PBEsol": -1.05}, "principal_values_in_HSE06_MHz": [-36.1, -34.8, -34.0], "axis_of_b_in_HSE06": "-0.38 0.91 -0.17", "quadrupole_coupling_eQVzz/h_MHz": {"HSE06": -25.9, "DD-PBE0": -26.0, "r²SCAN": -24.9, "PBEsol": -24.4}, "η_in_HSE06": 0.93}, {"nucleus": "⁶⁹Ga", "count": 1, "place_Å": "-1.71 3.11 -3.79", "from_the_nearest_atom_with_the_most_spin_Å": 3.12, "neighbours": "4 O at 1.82 to 1.88 Å", "spin_on_each_atom": {"HSE06": -0.004, "DD-PBE0": -0.004, "r²SCAN": -0.004, "PBEsol": -0.002}, "spin_in_its_sphere_in_HSE06": {"s": -0.002, "p": -0.004, "d": 0.001}, "isotropic_a_MHz": {"HSE06": -32.4, "DD-PBE0": -31.9, "r²SCAN": -37.2, "PBEsol": -31.4}, "axial_b_MHz": {"HSE06": 0.71, "DD-PBE0": 0.71, "r²SCAN": 0.9, "PBEsol": 0.88}, "principal_values_in_HSE06_MHz": [-33.6, -32.7, -31.0], "axis_of_b_in_HSE06": "-0.26 -0.16 0.95", "quadrupole_coupling_eQVzz/h_MHz": {"HSE06": 21.9, "DD-PBE0": 21.9, "r²SCAN": 21.0, "PBEsol": 20.5}, "η_in_HSE06": 0.78}], "agreement_between_methods": {"about": "Each is against HSE06. The overlap is 1 − Σ|s − s′|/Σ(|s| + |s′|) over all atoms, and is 1 where their spins are the same. The counts and the mean are over the shells above that have a principal value of 5 MHz or more in HSE06, and the mean is of the changes' sizes, in the principal value whose axis lies nearest to that of HSE06's largest. DD-PBE0 has nearly HSE06's share of exact exchange in this host, so their agreement is little test.", "DD-PBE0": {"overlap_of_the_atoms'_spins": 0.99, "shells_with_the_same_sign_of_a": "7 of 7", "same_strongest_shell": true, "mean_change_in_the_largest_principal_value_percent": 1}, "r²SCAN": {"overlap_of_the_atoms'_spins": 0.92, "shells_with_the_same_sign_of_a": "7 of 7", "same_strongest_shell": true, "mean_change_in_the_largest_principal_value_percent": 7}, "PBEsol": {"overlap_of_the_atoms'_spins": 0.82, "shells_with_the_same_sign_of_a": "7 of 7", "same_strongest_shell": true, "mean_change_in_the_largest_principal_value_percent": 13}}, "host_crystal": {"space_group": "C2/m", "primitive_cell_Å": ["0.0000 3.0398 0.0000", "-1.3888 0.0000 5.6410", "6.1283 -1.5199 0.0022"], "supercell_matrix": [[-2, -2, -1], [-4, 1, 0], [1, -1, -2]], "nearest_image_Å": 12.6}, "run_times": ["a rough start in PBEsol or PBEsol+U, an HSE06 relaxation, and the couplings in HSE06 and then in the three other methods, in VASP (170 atoms): 9,838 s on 32 vCPUs (AMD EPYC)."]}